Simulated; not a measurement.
{"formula": "La4Pd12Ga", "space_group": "Im-3m", "property": "relaxed structure and formation energy", "method": {"name": "r²SCAN", "program": "dft", "known_error": "On alloys and other crystals with few anions or none in our tests, it missed measured formation enthalpies by 0.05 eV per atom and volumes by 1.5% on average. Its competing phases and elements may have used any of our builds. Put on one zero, their energies agreed within 0.13 meV per atom in nine of ten, but about one magnetic run in fifty ended in another state."}, "notes": ["A learned potential took the relaxation's first steps, and DFT finished it. No distortion of lower symmetry was looked for, except any that an order of spins or orbitals brings, so the crystal may be unstable against one.", "The hull is built from a list of measured and predicted phases of these elements, in the same method. Most of those were relaxed by a learned potential and then loosely by DFT, which in a few left the potential's cell as it was.", "In our tests the cohesive energies of 22 transition metals missed by 0.4 eV per atom on average, and a compound carries its elements' errors in proportion.", "The states at the Fermi level are averaged over about 0.1 eV.", "A label such as Pd1 counts that element's sites, in the structure's order.", "The formation energy is relative to double hcp La, fcc Pd (ferromagnetic in r²SCAN, unlike the real metal; the moments lower that metal by about 10 meV per Pd atom) and α-Ga.", "Our list of phases has no other structure of this formula, so none was compared."], "values": {"formation_energy_eV_per_atom": -0.866, "energy_above_hull_meV_per_atom": 0, "cohesive_energy_eV_per_atom": 4.85, "band_gap_eV": 0.0, "states_at_fermi_level_per_eV_per_atom": 0.24, "unenhanced_sommerfeld_coefficient_mJ_per_K2_per_mol_of_atoms": 0.57, "density_g_per_cm3": 9.93, "volume_Å3_per_atom": 18.71, "magnetic_order": "none", "dimensions_of_bonding": 3, "is_polar": false, "nearest_neighbours_Å": {"Pd–Ga": 2.48, "Pd–Pd": 2.82, "La–Pd": 3.04}, "neighbours": {"La": "12 Pd (6 at 3.04 and 6 at 3.06 Å) [cuboctahedron]", "Pd1": "8 Pd (4 at 2.82 and 4 at 3.04 Å) and 4 La at 3.04 Å [cuboctahedron]", "Pd2": "1 Ga at 2.48 Å, 4 Pd at 2.82 Å and 4 La at 3.06 Å", "Ga": "6 Pd at 2.48 Å [octahedron]"}, "shortest_distances_of_other_pairs_Å": {"La–Ga": 3.72}, "lowest_mixture_of_other_formulas": [{"formula": "La8Pd24Ga", "space_group": "Pm-3m", "share_of_atoms": 0.647, "formation_energy_eV_per_atom": -0.86, "structure_is_by_analogy": true}, {"formula": "La2Pd6Ga", "space_group": "R-3m", "share_of_atoms": 0.353, "formation_energy_eV_per_atom": -0.867, "structure_is_by_analogy": true}], "energy_above_that_mixture_meV_per_atom": -4}, "structure": {"cell": {"a": 8.6}, "sites": [["La", "8c", 0.25, 0.25, 0.25], ["Pd", "12d", 0.25, 0, 0.5], ["Pd", "12e", 0.2887, 0, 0], ["Ga", "2a", 0, 0, 0]], "relaxed_in": "r²SCAN", "before_relaxation": {"source": "a guess, made by putting other elements into another crystal's structure, and relaxing or resizing it with learned potentials", "space_group": "Im-3m", "cell": {"a": 8.616}, "sites": [["La", "8c", 0.25, 0.25, 0.25], ["Pd", "12d", 0.25, 0, 0.5], ["Pd", "12e", 0.2884, 0, 0], ["Ga", "2a", 0, 0, 0]]}}, "notes_on_the_results": {"notes": ["The relaxed crystal is itself among the listed phases, one built by analogy with a form of La₄Pd₁₂In.", "No lower state came from starting with parallel spins."]}, "run_times": {"relaxation_and_ground_state": ["The learned potential PET-MAD, first guess at the structure, which DFT may not use (17 atoms): 8 s on 4 vCPUs (Intel Xeon).", "r²SCAN single point, 5 runs (17 atoms): from 11 s (5×5×5 k-mesh, light settings) to 23 s (7×7×7 k-mesh) on 4 vCPUs (Intel Xeon), summing to 82 s.", "r²SCAN relaxation (17 atoms, 5×5×5 k-mesh, 4 steps): 9 s on 16 vCPUs (AMD EPYC).", "r²SCAN single point with band energies (17 atoms, 6×6×6 k-mesh, bands at 47 k-points): 15 s on 16 vCPUs (AMD EPYC).", "Together these used 12 vCPU-minutes."]}}